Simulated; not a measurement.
{"formula": "RuBi4Br2", "space_group": "C2/m", "property": "band gap", "method": {"name": "HSE06, without phonons or spin–orbit coupling, but for the values that name the coupling", "program": "dft"}, "notes": ["The change that spin–orbit coupling makes to the gap is from HSE06 made self-consistent with it.", "Coordinates of k are in the reciprocal axes of the conventional cell.", "The remaining notes are on the crystal's structure and ground state.", "The ground state's two gaps alone don't show whether spin–orbit coupling has inverted the bands."], "values": {"band_gap_eV": 0.99, "gap_type": "indirect, but nearly direct", "valence_top_at": "zone-boundary point k = (1, 0, 0)", "conduction_bottom_at": "zone-boundary point k = (1, 0, −0.5)", "least_direct_gap_eV": 1.01, "least_direct_gap_at": "zone-boundary point k = (1, 0, −0.5)", "band_gap_with_spin_orbit_eV": 0.85, "gap_type_with_spin_orbit": "indirect", "least_direct_gap_with_spin_orbit_eV": 0.94}, "structure": {"cell": {"a": 15.911, "b": 6.766, "c": 10.589, "beta": 129.49}, "sites": [["Ru", "4g", 0, 0.2092, 0], ["Bi", "4i", 0.0874, 0, 0.2843], ["Bi", "4i", 0.1723, 0, 0.0632], ["Bi", "4i", 0.3366, 0, 0.7788], ["Bi", "4i", 0.444, 0, 0.1377], ["Br", "4i", 0.1035, 0, 0.7274], ["Br", "4i", 0.3252, 0, 0.4288]], "relaxed_in": "r²SCAN+rVV10", "starting_structure": "a calculated one from the Materials Project"}, "ground_state": {"method": "r²SCAN+rVV10", "program": "dft", "energy_above_hull_meV_per_atom": 0, "band_gap_eV": 0.57, "band_gap_with_spin_orbit_eV": 0.62, "magnetic_order": "none"}, "notes_on_the_results": {"on_the_method": {"known_error": "In our tests on 13 compounds of Ru, Rh or Os without moments, to which it gave under 2.3 eV, HSE06's gap was always wider than the measured one, by 0.35 eV on average."}}, "run_times": {"this_property": ["HSE06 single point with band energies (14 atoms, 36 k-points, bands at 3 k-points): 41 s on 32 vCPUs (AMD EPYC).", "HSE06 single point with band energies, 2 runs (14 atoms): 24 s (12 k-points, bands at 4 k-points) and 42 s (24 k-points, bands at 3 k-points) on 16 vCPUs (AMD EPYC).", "HSE06 single point (14 atoms, 36 k-points): 2.1 min on 32 vCPUs (AMD EPYC).", "HSE06 single point, 2 runs (14 atoms): 80 s (12 k-points) and 3.3 min (24 k-points) on 16 vCPUs (AMD EPYC).", "HSE06+SOC single point with band energies (14 atoms, 24 k-points, bands at 2 k-points): 5.8 min on 16 vCPUs (AMD EPYC).", "Together these used 4.6 vCPU-hours."]}}